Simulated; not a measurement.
{"series": "Dopants on 0.781% of the C sites of diamond (1.4×10²¹ cm⁻³)", "what_changes": "the dopant", "about": "These values are gathered from the members' own records, and the series may have further members that aren't given here. A pair of members is compared in the methods that have both. The methods disagree on it if two put it in opposite orders, each by more than any stated margin, and it's otherwise too close to tell if one is within that margin. Signs are counted likewise. A percentage is null where the mean size is within the margin. Agreement between methods doesn't show that they're right.", "quantities": [{"quantity": "free electrons for each dopant, with holes negative", "methods_and_checks": ["Plane-wave PAW calculations in VASP 6.6.1 (our patched build) of ordered supercells with the undoped lattice, on r²SCAN's structures (with rVV10 in a layered host), with no spin–orbit coupling. Our own script unfolds their bands onto the host's."], "members": [{"member": "B", "HSE06": -1.0, "r²SCAN": -1.0, "TASK": -1.0, "LAK": -1.0}, {"member": "N", "note": "It lowers its site's symmetry to the point group 3m. In HSE06, r²SCAN, TASK and LAK it has a moment. In HSE06, r²SCAN, TASK and LAK other states lie between the host's edges, so the cell's own gap is narrower.", "HSE06": 0.0, "r²SCAN": 0.0, "TASK": 0.0, "LAK": 0.0}, {"member": "Al", "note": "In HSE06, r²SCAN and LAK it has a moment. In HSE06, r²SCAN, TASK and LAK its carriers are neither clearly free nor clearly bound. In HSE06, r²SCAN, TASK and LAK a band edge isn't well defined."}, {"member": "Si", "HSE06": 0.0, "r²SCAN": 0.0, "TASK": 0.0, "LAK": 0.0}, {"member": "Ga", "note": "In HSE06, r²SCAN and LAK it has a moment. In HSE06, r²SCAN, TASK and LAK its carriers are neither clearly free nor clearly bound. In HSE06, r²SCAN, TASK and LAK a band edge isn't well defined."}, {"member": "Ge", "HSE06": 0.0, "r²SCAN": 0.0, "TASK": 0.0, "LAK": 0.0}, {"member": "As", "note": "In HSE06 it mixes so much with the band that its mass is rough.", "HSE06": 1.0, "r²SCAN": 1.0, "TASK": 1.0, "LAK": 1.0}, {"member": "In", "note": "In HSE06, r²SCAN, TASK and LAK it has a moment. In HSE06, r²SCAN, TASK and LAK a band edge isn't well defined.", "HSE06": 0.0, "r²SCAN": 0.0, "TASK": 0.0, "LAK": 0.0}, {"member": "Sn", "HSE06": 0.0, "r²SCAN": 0.0, "TASK": 0.0, "LAK": 0.0}, {"member": "Sb", "note": "In HSE06 it mixes so much with the band that its mass is rough.", "HSE06": 1.0, "r²SCAN": 1.0, "TASK": 1.0, "LAK": 1.0}, {"member": "Te", "note": "It lowers its site's symmetry to the point group 3m. Another site or form lies close, and the other methods might prefer it. In r²SCAN, TASK and LAK a band edge isn't well defined. In HSE06 other states lie between the host's edges, so the cell's own gap is narrower.", "HSE06": 0.0, "r²SCAN": 0.0, "TASK": 0.0, "LAK": 0.0}, {"member": "Bi", "note": "In HSE06, r²SCAN, TASK and LAK its carriers are neither clearly free nor clearly bound."}], "agreement": {"margin": 0.15, "all methods": {"on_each_member's_sign": {"agree": 3, "disagree": 0, "too_close_to_tell": 6}, "on_each_pair's_order": {"agree": 20, "disagree": 0, "too_close_to_tell": 16}}, "r²SCAN against HSE06": {"on_each_member's_sign": {"agree": 3, "disagree": 0, "too_close_to_tell": 6}, "on_each_pair's_order": {"agree": 20, "disagree": 0, "too_close_to_tell": 16}, "mean_difference": 0.0, "mean_absolute_difference_as_percent_of_the_mean_size": 0.0, "mean_absolute_difference_in_changes_between_members_as_percent_of_their_mean_size": 0.0}, "TASK against HSE06": {"on_each_member's_sign": {"agree": 3, "disagree": 0, "too_close_to_tell": 6}, "on_each_pair's_order": {"agree": 20, "disagree": 0, "too_close_to_tell": 16}, "mean_difference": 0.0, "mean_absolute_difference_as_percent_of_the_mean_size": 0.0, "mean_absolute_difference_in_changes_between_members_as_percent_of_their_mean_size": 0.0}, "LAK against HSE06": {"on_each_member's_sign": {"agree": 3, "disagree": 0, "too_close_to_tell": 6}, "on_each_pair's_order": {"agree": 20, "disagree": 0, "too_close_to_tell": 16}, "mean_difference": 0.0, "mean_absolute_difference_as_percent_of_the_mean_size": 0.0, "mean_absolute_difference_in_changes_between_members_as_percent_of_their_mean_size": 0.0}}}, {"quantity": "the change in the gap between the host's band edges, at the undoped lattice, in eV", "methods_and_checks": ["Plane-wave PAW calculations in VASP 6.6.1 (our patched build) of ordered supercells with the undoped lattice, on r²SCAN's structures (with rVV10 in a layered host), with no spin–orbit coupling. Our own script unfolds their bands onto the host's. None of these functionals has the carriers' dynamical screening, which narrows a real doped crystal's gap, and only the hybrid has part of their exchange. The gap's narrowing by carriers missed our check: for Si in β-Ga₂O₃ and Zn in GaAs, HSE06 gave only about 12% of that inferred from measurements, and the meta-GGAs about 5%. For 11 isovalent dopants in tetrahedral hosts and In₂O₃, HSE06's change of gap, with the lattice free, always had the measured sign, and a median error of 0.02 eV, or 18% (15 to 34% in the meta-GGAs). It missed our check on the differences between one host's dopants. The array's shape matters. For 147 dopants in two shapes of cell, scaled to one concentration, r²SCAN's change of gap differed by a median of 0.012 eV (28% of it), and for one in ten by over 0.04 eV, or more than its own size. The edges are the host's own, at Γ and at 0.73 of the way from Γ to X, and each is the mean of any states that the dopant splits, at one k-point of the cell. Its own states, a split-off one or another valley may lie further into the gap."], "members": [{"member": "B", "HSE06": -0.162, "r²SCAN": -0.105, "TASK": -0.099, "LAK": -0.112}, {"member": "N", "note": "It lowers its site's symmetry to the point group 3m. In HSE06, r²SCAN, TASK and LAK it has a moment. In HSE06, r²SCAN, TASK and LAK other states lie between the host's edges, so the cell's own gap is narrower.", "HSE06": -0.056, "r²SCAN": -0.045, "TASK": -0.043, "LAK": -0.06}, {"member": "Al", "note": "In HSE06, r²SCAN and LAK it has a moment. In HSE06, r²SCAN, TASK and LAK its carriers are neither clearly free nor clearly bound. In HSE06, r²SCAN, TASK and LAK a band edge isn't well defined."}, {"member": "Si", "HSE06": -0.102, "r²SCAN": -0.094, "TASK": -0.085, "LAK": -0.102}, {"member": "Ga", "note": "In HSE06, r²SCAN and LAK it has a moment. In HSE06, r²SCAN, TASK and LAK its carriers are neither clearly free nor clearly bound. In HSE06, r²SCAN, TASK and LAK a band edge isn't well defined."}, {"member": "Ge", "HSE06": -0.139, "r²SCAN": -0.133, "TASK": -0.124, "LAK": -0.148}, {"member": "As", "note": "In HSE06 it mixes so much with the band that its mass is rough.", "HSE06": -0.173, "r²SCAN": -0.128, "TASK": -0.125, "LAK": -0.136}, {"member": "In", "note": "In HSE06, r²SCAN, TASK and LAK it has a moment. In HSE06, r²SCAN, TASK and LAK a band edge isn't well defined."}, {"member": "Sn", "HSE06": -0.433, "r²SCAN": -0.426, "TASK": -0.391, "LAK": -0.484}, {"member": "Sb", "note": "In HSE06 it mixes so much with the band that its mass is rough.", "HSE06": -0.228, "r²SCAN": -0.182, "TASK": -0.178, "LAK": -0.201}, {"member": "Te", "note": "It lowers its site's symmetry to the point group 3m. Another site or form lies close, and the other methods might prefer it. In r²SCAN, TASK and LAK a band edge isn't well defined. In HSE06 other states lie between the host's edges, so the cell's own gap is narrower.", "HSE06": -0.101}, {"member": "Bi", "note": "In HSE06, r²SCAN, TASK and LAK its carriers are neither clearly free nor clearly bound.", "HSE06": -0.341, "r²SCAN": -0.304, "TASK": -0.289, "LAK": -0.362}], "agreement": {"margin": 0.01, "all methods": {"on_each_member's_sign": {"agree": 8, "disagree": 0}, "on_each_pair's_order": {"agree": 25, "disagree": 2, "too_close_to_tell": 1}}, "r²SCAN against HSE06": {"on_each_member's_sign": {"agree": 8, "disagree": 0}, "on_each_pair's_order": {"agree": 26, "disagree": 1, "too_close_to_tell": 1}, "mean_difference": 0.0271, "mean_absolute_difference_as_percent_of_the_mean_size": 13.3, "mean_absolute_difference_in_changes_between_members_as_percent_of_their_mean_size": 16.8}, "TASK against HSE06": {"on_each_member's_sign": {"agree": 8, "disagree": 0}, "on_each_pair's_order": {"agree": 26, "disagree": 1, "too_close_to_tell": 1}, "mean_difference": 0.0375, "mean_absolute_difference_as_percent_of_the_mean_size": 18.4, "mean_absolute_difference_in_changes_between_members_as_percent_of_their_mean_size": 15.6}, "LAK against HSE06": {"on_each_member's_sign": {"agree": 8, "disagree": 0}, "on_each_pair's_order": {"agree": 25, "disagree": 2, "too_close_to_tell": 1}, "mean_difference": 0.00363, "mean_absolute_difference_as_percent_of_the_mean_size": 12.2, "mean_absolute_difference_in_changes_between_members_as_percent_of_their_mean_size": 27.0}}}, {"quantity": "the change in the gap once the lattice is free, in eV", "methods_and_checks": ["Plane-wave PAW calculations in VASP 6.6.1 (our patched build) of ordered supercells with the undoped lattice, on r²SCAN's structures (with rVV10 in a layered host), with no spin–orbit coupling. Our own script unfolds their bands onto the host's. None of these functionals has the carriers' dynamical screening, which narrows a real doped crystal's gap, and only the hybrid has part of their exchange. The gap's narrowing by carriers missed our check: for Si in β-Ga₂O₃ and Zn in GaAs, HSE06 gave only about 12% of that inferred from measurements, and the meta-GGAs about 5%. For 11 isovalent dopants in tetrahedral hosts and In₂O₃, HSE06's change of gap, with the lattice free, always had the measured sign, and a median error of 0.02 eV, or 18% (15 to 34% in the meta-GGAs). It missed our check on the differences between one host's dopants. The array's shape matters. For 147 dopants in two shapes of cell, scaled to one concentration, r²SCAN's change of gap differed by a median of 0.012 eV (28% of it), and for one in ten by over 0.04 eV, or more than its own size. The edges are the host's own, at Γ and at 0.73 of the way from Γ to X, and each is the mean of any states that the dopant splits, at one k-point of the cell. Its own states, a split-off one or another valley may lie further into the gap. To that is added the undoped host's change of gap, in r²SCAN, under the strain that would free the doped cell."], "members": [{"member": "B", "HSE06": -0.168, "r²SCAN": -0.11, "TASK": -0.105, "LAK": -0.117}, {"member": "N", "note": "It lowers its site's symmetry to the point group 3m. In HSE06, r²SCAN, TASK and LAK it has a moment. In HSE06, r²SCAN, TASK and LAK other states lie between the host's edges, so the cell's own gap is narrower.", "HSE06": -0.061, "r²SCAN": -0.05, "TASK": -0.048, "LAK": -0.065}, {"member": "Al", "note": "In HSE06, r²SCAN and LAK it has a moment. In HSE06, r²SCAN, TASK and LAK its carriers are neither clearly free nor clearly bound. In HSE06, r²SCAN, TASK and LAK a band edge isn't well defined."}, {"member": "Si", "HSE06": -0.131, "r²SCAN": -0.123, "TASK": -0.115, "LAK": -0.131}, {"member": "Ga", "note": "In HSE06, r²SCAN and LAK it has a moment. In HSE06, r²SCAN, TASK and LAK its carriers are neither clearly free nor clearly bound. In HSE06, r²SCAN, TASK and LAK a band edge isn't well defined."}, {"member": "Ge", "HSE06": -0.175, "r²SCAN": -0.169, "TASK": -0.16, "LAK": -0.184}, {"member": "As", "note": "In HSE06 it mixes so much with the band that its mass is rough.", "HSE06": -0.212, "r²SCAN": -0.167, "TASK": -0.163, "LAK": -0.175}, {"member": "In", "note": "In HSE06, r²SCAN, TASK and LAK it has a moment. In HSE06, r²SCAN, TASK and LAK a band edge isn't well defined."}, {"member": "Sn", "HSE06": -0.488, "r²SCAN": -0.481, "TASK": -0.447, "LAK": -0.54}, {"member": "Sb", "note": "In HSE06 it mixes so much with the band that its mass is rough.", "HSE06": -0.287, "r²SCAN": -0.242, "TASK": -0.237, "LAK": -0.261}, {"member": "Te", "note": "It lowers its site's symmetry to the point group 3m. Another site or form lies close, and the other methods might prefer it. In r²SCAN, TASK and LAK a band edge isn't well defined. In HSE06 other states lie between the host's edges, so the cell's own gap is narrower.", "HSE06": -0.163}, {"member": "Bi", "note": "In HSE06, r²SCAN, TASK and LAK its carriers are neither clearly free nor clearly bound.", "HSE06": -0.409, "r²SCAN": -0.371, "TASK": -0.357, "LAK": -0.429}], "agreement": {"margin": 0.01, "all methods": {"on_each_member's_sign": {"agree": 8, "disagree": 0}, "on_each_pair's_order": {"agree": 25, "disagree": 1, "too_close_to_tell": 2}}, "r²SCAN against HSE06": {"on_each_member's_sign": {"agree": 8, "disagree": 0}, "on_each_pair's_order": {"agree": 25, "disagree": 1, "too_close_to_tell": 2}, "mean_difference": 0.0272, "mean_absolute_difference_as_percent_of_the_mean_size": 11.3, "mean_absolute_difference_in_changes_between_members_as_percent_of_their_mean_size": 14.5}, "TASK against HSE06": {"on_each_member's_sign": {"agree": 8, "disagree": 0}, "on_each_pair's_order": {"agree": 25, "disagree": 0, "too_close_to_tell": 3}, "mean_difference": 0.0374, "mean_absolute_difference_as_percent_of_the_mean_size": 15.5, "mean_absolute_difference_in_changes_between_members_as_percent_of_their_mean_size": 13.5}, "LAK against HSE06": {"on_each_member's_sign": {"agree": 8, "disagree": 0}, "on_each_pair's_order": {"agree": 25, "disagree": 1, "too_close_to_tell": 2}, "mean_difference": 0.00362, "mean_absolute_difference_as_percent_of_the_mean_size": 10.3, "mean_absolute_difference_in_changes_between_members_as_percent_of_their_mean_size": 23.4}}}, {"quantity": "the lattice's mean linear strain over the dopants' density, in Å³", "methods_and_checks": ["r²SCAN in VASP 6.6.1 (our patched build): the stress of an ordered supercell, relaxed at the undoped lattice, over the host's stiffness. Against measured lattices, for 17 dopants in Si, Ge, diamond, GaAs, GaSb and two oxides, the median error in the strain over the dopants' density was 0.25 Å³, or 9%, with every sign right, which passed our check. In those oxides, Nb's in SrTiO₃ was 1% too large, and Sn's in In₂O₃ 37% too small. It has no layered host."], "members": [{"member": "B", "r²SCAN": 0.58}, {"member": "N", "note": "It lowers its site's symmetry to the point group 3m. In HSE06, r²SCAN, TASK and LAK it has a moment. In HSE06, r²SCAN, TASK and LAK other states lie between the host's edges, so the cell's own gap is narrower.", "r²SCAN": 0.53}, {"member": "Al", "note": "In HSE06, r²SCAN and LAK it has a moment. In HSE06, r²SCAN, TASK and LAK its carriers are neither clearly free nor clearly bound. In HSE06, r²SCAN, TASK and LAK a band edge isn't well defined.", "r²SCAN": 3.42}, {"member": "Si", "r²SCAN": 3.04}, {"member": "Ga", "note": "In HSE06, r²SCAN and LAK it has a moment. In HSE06, r²SCAN, TASK and LAK its carriers are neither clearly free nor clearly bound. In HSE06, r²SCAN, TASK and LAK a band edge isn't well defined.", "r²SCAN": 3.65}, {"member": "Ge", "r²SCAN": 3.76}, {"member": "As", "note": "In HSE06 it mixes so much with the band that its mass is rough.", "r²SCAN": 4.05}, {"member": "In", "note": "In HSE06, r²SCAN, TASK and LAK it has a moment. In HSE06, r²SCAN, TASK and LAK a band edge isn't well defined.", "r²SCAN": 5.57}, {"member": "Sn", "r²SCAN": 5.83}, {"member": "Sb", "note": "In HSE06 it mixes so much with the band that its mass is rough.", "r²SCAN": 6.2}, {"member": "Te", "note": "It lowers its site's symmetry to the point group 3m. Another site or form lies close, and the other methods might prefer it. In r²SCAN, TASK and LAK a band edge isn't well defined. In HSE06 other states lie between the host's edges, so the cell's own gap is narrower.", "r²SCAN": 6.49}, {"member": "Bi", "note": "In HSE06, r²SCAN, TASK and LAK its carriers are neither clearly free nor clearly bound.", "r²SCAN": 7.05}]}, {"quantity": "the gap between the cell's own filled and empty bands, at the undoped lattice, in eV", "methods_and_checks": ["Plane-wave PAW calculations in VASP 6.6.1 (our patched build) of ordered supercells with the undoped lattice, on r²SCAN's structures (with rVV10 in a layered host), with no spin–orbit coupling. Our own script unfolds their bands onto the host's. It's over the k-points that were run, and counts the dopant's own bands. It's negative where they overlap, and isn't given where the carriers are clearly free or a band is partly filled."], "members": [{"member": "N", "note": "It lowers its site's symmetry to the point group 3m. In HSE06, r²SCAN, TASK and LAK it has a moment. In HSE06, r²SCAN, TASK and LAK other states lie between the host's edges, so the cell's own gap is narrower.", "HSE06": 2.091, "r²SCAN": 1.377, "TASK": 1.361, "LAK": 1.564}, {"member": "Al", "note": "In HSE06, r²SCAN and LAK it has a moment. In HSE06, r²SCAN, TASK and LAK its carriers are neither clearly free nor clearly bound. In HSE06, r²SCAN, TASK and LAK a band edge isn't well defined."}, {"member": "Si", "HSE06": 5.153, "r²SCAN": 4.206, "TASK": 4.19, "LAK": 4.621}, {"member": "Ga", "note": "In HSE06, r²SCAN and LAK it has a moment. In HSE06, r²SCAN, TASK and LAK its carriers are neither clearly free nor clearly bound. In HSE06, r²SCAN, TASK and LAK a band edge isn't well defined."}, {"member": "Ge", "HSE06": 5.137, "r²SCAN": 4.184, "TASK": 4.169, "LAK": 4.592}, {"member": "As", "note": "In HSE06 it mixes so much with the band that its mass is rough."}, {"member": "In", "note": "In HSE06, r²SCAN, TASK and LAK it has a moment. In HSE06, r²SCAN, TASK and LAK a band edge isn't well defined."}, {"member": "Sn", "HSE06": 4.842, "r²SCAN": 3.891, "TASK": 3.899, "LAK": 4.253}, {"member": "Sb", "note": "In HSE06 it mixes so much with the band that its mass is rough."}, {"member": "Te", "note": "It lowers its site's symmetry to the point group 3m. Another site or form lies close, and the other methods might prefer it. In r²SCAN, TASK and LAK a band edge isn't well defined. In HSE06 other states lie between the host's edges, so the cell's own gap is narrower.", "HSE06": 0.944, "r²SCAN": 0.361, "TASK": 0.387, "LAK": 0.504}, {"member": "Bi", "note": "In HSE06, r²SCAN, TASK and LAK its carriers are neither clearly free nor clearly bound."}], "agreement": {"margin": 0.01, "all methods": {"on_each_member's_sign": {"agree": 5, "disagree": 0}, "on_each_pair's_order": {"agree": 10, "disagree": 0}}, "r²SCAN against HSE06": {"on_each_member's_sign": {"agree": 5, "disagree": 0}, "on_each_pair's_order": {"agree": 10, "disagree": 0}, "mean_difference": -0.83, "mean_absolute_difference_as_percent_of_the_mean_size": 22.8, "mean_absolute_difference_in_changes_between_members_as_percent_of_their_mean_size": 8.5}, "TASK against HSE06": {"on_each_member's_sign": {"agree": 5, "disagree": 0}, "on_each_pair's_order": {"agree": 10, "disagree": 0}, "mean_difference": -0.832, "mean_absolute_difference_as_percent_of_the_mean_size": 22.9, "mean_absolute_difference_in_changes_between_members_as_percent_of_their_mean_size": 9.2}, "LAK against HSE06": {"on_each_member's_sign": {"agree": 5, "disagree": 0}, "on_each_pair's_order": {"agree": 10, "disagree": 0}, "mean_difference": -0.527, "mean_absolute_difference_as_percent_of_the_mean_size": 14.5, "mean_absolute_difference_in_changes_between_members_as_percent_of_their_mean_size": 2.8}}}, {"quantity": "the scattering potential for electrons, in eV Å³", "methods_and_checks": ["Plane-wave PAW calculations in VASP 6.6.1 (our patched build) of ordered supercells with the undoped lattice, on r²SCAN's structures (with rVV10 in a layered host), with no spin–orbit coupling. Our own script unfolds their bands onto the host's. The array folds host states near the conduction edge onto each other, and the dopant's self-consistent potential mixes them. The scattering potential is the root-mean-square matrix element between those that first become nearly level, about 0.00 eV from the edge and 0.88 Å⁻¹ apart, times the cell's volume. Where a second band is nearly level at the same wavevector, the mean includes the element with it too, which may be zero by symmetry. In the Born approximation the rate of scattering between them goes as its square. It isn't a mobility, and says nothing of scattering between other states. It's left out where the dopant mixes them strongly with further levels. It hasn't been checked against measurements."], "members": [{"member": "Si", "HSE06": 28.0, "r²SCAN": 23.0, "TASK": 22.0, "LAK": 24.0}, {"member": "Ge", "HSE06": 14.0, "r²SCAN": 11.0, "TASK": 11.0, "LAK": 12.0}, {"member": "As", "note": "In HSE06 it mixes so much with the band that its mass is rough.", "HSE06": 71.0, "r²SCAN": 52.0, "TASK": 49.0, "LAK": 55.0}, {"member": "Sn", "HSE06": 15.0, "r²SCAN": 12.0, "TASK": 12.0, "LAK": 14.0}, {"member": "Sb", "note": "In HSE06 it mixes so much with the band that its mass is rough.", "HSE06": 71.0, "r²SCAN": 51.0, "TASK": 47.0, "LAK": 53.0}, {"member": "Bi", "note": "In HSE06, r²SCAN, TASK and LAK its carriers are neither clearly free nor clearly bound.", "HSE06": 34.0, "r²SCAN": 18.0, "TASK": 13.0, "LAK": 13.0}], "agreement": {"margin": 10.0, "all methods": {"on_each_member's_sign": {"agree": 6, "disagree": 0}, "on_each_pair's_order": {"agree": 9, "disagree": 0, "too_close_to_tell": 6}}, "r²SCAN against HSE06": {"on_each_member's_sign": {"agree": 6, "disagree": 0}, "on_each_pair's_order": {"agree": 10, "disagree": 0, "too_close_to_tell": 5}, "mean_difference": -11.0, "mean_absolute_difference_as_percent_of_the_mean_size": 28.3, "mean_absolute_difference_in_changes_between_members_as_percent_of_their_mean_size": 31.4}, "TASK against HSE06": {"on_each_member's_sign": {"agree": 6, "disagree": 0}, "on_each_pair's_order": {"agree": 9, "disagree": 0, "too_close_to_tell": 6}, "mean_difference": -13.2, "mean_absolute_difference_as_percent_of_the_mean_size": 33.9, "mean_absolute_difference_in_changes_between_members_as_percent_of_their_mean_size": 38.6}, "LAK against HSE06": {"on_each_member's_sign": {"agree": 6, "disagree": 0}, "on_each_pair's_order": {"agree": 9, "disagree": 0, "too_close_to_tell": 6}, "mean_difference": -10.3, "mean_absolute_difference_as_percent_of_the_mean_size": 26.6, "mean_absolute_difference_in_changes_between_members_as_percent_of_their_mean_size": 34.9}}}, {"quantity": "the Fermi level's depth into the conduction band, in eV", "methods_and_checks": ["Plane-wave PAW calculations in VASP 6.6.1 (our patched build) of ordered supercells with the undoped lattice, on r²SCAN's structures (with rVV10 in a layered host), with no spin–orbit coupling. Our own script unfolds their bands onto the host's. The rise of the absorption edge, or of the Fermi level over the valence edge, missed our check: for 10 donors in oxides and GaN, HSE06's was always above the measured one, by a median of 0.24 eV, or 82%, and the meta-GGAs' by 0.23 to 0.29 eV. It had the right order in 39 of the 41 pairs of one lab's samples that differ by over 0.05 eV. Between two shapes of cell, for 120 donors and acceptors in r²SCAN, the dopant's effect on the Fermi level differed by a median of 0.006 eV (2% of its depth), and for one in ten by over 0.04 eV (9%). Its effect on the mass differed by under 4% of the mass for nine in ten."], "members": [{"member": "As", "note": "In HSE06 it mixes so much with the band that its mass is rough.", "HSE06": 0.253, "r²SCAN": 0.27, "TASK": 0.294, "LAK": 0.268}, {"member": "Sb", "note": "In HSE06 it mixes so much with the band that its mass is rough.", "HSE06": 0.254, "r²SCAN": 0.26, "TASK": 0.281, "LAK": 0.26}], "agreement": {"margin": 0.03, "all methods": {"on_each_member's_sign": {"agree": 2, "disagree": 0}, "on_each_pair's_order": {"agree": 0, "disagree": 0, "too_close_to_tell": 1}}, "r²SCAN against HSE06": {"on_each_member's_sign": {"agree": 2, "disagree": 0}, "on_each_pair's_order": {"agree": 0, "disagree": 0, "too_close_to_tell": 1}, "mean_difference": 0.0115, "mean_absolute_difference_as_percent_of_the_mean_size": 4.5, "mean_absolute_difference_in_changes_between_members_as_percent_of_their_mean_size": null}, "TASK against HSE06": {"on_each_member's_sign": {"agree": 2, "disagree": 0}, "on_each_pair's_order": {"agree": 0, "disagree": 0, "too_close_to_tell": 1}, "mean_difference": 0.034, "mean_absolute_difference_as_percent_of_the_mean_size": 13.4, "mean_absolute_difference_in_changes_between_members_as_percent_of_their_mean_size": null}, "LAK against HSE06": {"on_each_member's_sign": {"agree": 2, "disagree": 0}, "on_each_pair's_order": {"agree": 0, "disagree": 0, "too_close_to_tell": 1}, "mean_difference": 0.0105, "mean_absolute_difference_as_percent_of_the_mean_size": 4.1, "mean_absolute_difference_in_changes_between_members_as_percent_of_their_mean_size": null}}}, {"quantity": "the electrons' optical mass, in free electron masses", "methods_and_checks": ["Plane-wave PAW calculations in VASP 6.6.1 (our patched build) of ordered supercells with the undoped lattice, on r²SCAN's structures (with rVV10 in a layered host), with no spin–orbit coupling. Our own script unfolds their bands onto the host's. The masses missed our check against measured plasma energies: for 10 pairs of host and dopant, HSE06's median error was 32%, and the meta-GGAs' 19 to 34%. In HSE06, Mo in In₂O₃ got no mass, and counts as a miss. P in Ge was within 1%, Sn in In₂O₃ about 10% too light, C in GaAs 45% too heavy, and Nb in SrTiO₃ 65% too light. Two labs' masses for Al in ZnO themselves differ by a factor of 1.8. Between two shapes of cell, for 120 donors and acceptors in r²SCAN, the dopant's effect on the Fermi level differed by a median of 0.006 eV (2% of its depth), and for one in ten by over 0.04 eV (9%). Its effect on the mass differed by under 4% of the mass for nine in ten."], "members": [{"member": "As", "note": "In HSE06 it mixes so much with the band that its mass is rough.", "HSE06": 0.416, "r²SCAN": 0.415, "TASK": 0.385, "LAK": 0.414}, {"member": "Sb", "note": "In HSE06 it mixes so much with the band that its mass is rough.", "HSE06": 0.421, "r²SCAN": 0.422, "TASK": 0.39, "LAK": 0.419}], "agreement": {"margin": 0.03, "all methods": {"on_each_member's_sign": {"agree": 2, "disagree": 0}, "on_each_pair's_order": {"agree": 0, "disagree": 0, "too_close_to_tell": 1}}, "r²SCAN against HSE06": {"on_each_member's_sign": {"agree": 2, "disagree": 0}, "on_each_pair's_order": {"agree": 0, "disagree": 0, "too_close_to_tell": 1}, "mean_difference": 0.0, "mean_absolute_difference_as_percent_of_the_mean_size": 0.2, "mean_absolute_difference_in_changes_between_members_as_percent_of_their_mean_size": null}, "TASK against HSE06": {"on_each_member's_sign": {"agree": 2, "disagree": 0}, "on_each_pair's_order": {"agree": 0, "disagree": 0, "too_close_to_tell": 1}, "mean_difference": -0.031, "mean_absolute_difference_as_percent_of_the_mean_size": 7.4, "mean_absolute_difference_in_changes_between_members_as_percent_of_their_mean_size": null}, "LAK against HSE06": {"on_each_member's_sign": {"agree": 2, "disagree": 0}, "on_each_pair's_order": {"agree": 0, "disagree": 0, "too_close_to_tell": 1}, "mean_difference": -0.002, "mean_absolute_difference_as_percent_of_the_mean_size": 0.5, "mean_absolute_difference_in_changes_between_members_as_percent_of_their_mean_size": null}}}, {"quantity": "the electrons' optical mass over that of the undoped host's rigid bands with as many, less one, in %", "methods_and_checks": ["Plane-wave PAW calculations in VASP 6.6.1 (our patched build) of ordered supercells with the undoped lattice, on r²SCAN's structures (with rVV10 in a layered host), with no spin–orbit coupling. Our own script unfolds their bands onto the host's. Between two shapes of cell, for 120 donors and acceptors in r²SCAN, the dopant's effect on the Fermi level differed by a median of 0.006 eV (2% of its depth), and for one in ten by over 0.04 eV (9%). Its effect on the mass differed by under 4% of the mass for nine in ten."], "members": [{"member": "As", "note": "In HSE06 it mixes so much with the band that its mass is rough.", "HSE06": 3.0, "r²SCAN": 1.0, "TASK": 0.0, "LAK": 0.0}, {"member": "Sb", "note": "In HSE06 it mixes so much with the band that its mass is rough.", "HSE06": 4.0, "r²SCAN": 3.0, "TASK": 1.0, "LAK": 2.0}], "agreement": {"margin": 8.0, "all methods": {"on_each_member's_sign": {"agree": 0, "disagree": 0, "too_close_to_tell": 2}, "on_each_pair's_order": {"agree": 0, "disagree": 0, "too_close_to_tell": 1}}, "r²SCAN against HSE06": {"on_each_member's_sign": {"agree": 0, "disagree": 0, "too_close_to_tell": 2}, "on_each_pair's_order": {"agree": 0, "disagree": 0, "too_close_to_tell": 1}, "mean_difference": -1.5, "mean_absolute_difference_as_percent_of_the_mean_size": null, "mean_absolute_difference_in_changes_between_members_as_percent_of_their_mean_size": null}, "TASK against HSE06": {"on_each_member's_sign": {"agree": 0, "disagree": 0, "too_close_to_tell": 2}, "on_each_pair's_order": {"agree": 0, "disagree": 0, "too_close_to_tell": 1}, "mean_difference": -3.0, "mean_absolute_difference_as_percent_of_the_mean_size": null, "mean_absolute_difference_in_changes_between_members_as_percent_of_their_mean_size": null}, "LAK against HSE06": {"on_each_member's_sign": {"agree": 0, "disagree": 0, "too_close_to_tell": 2}, "on_each_pair's_order": {"agree": 0, "disagree": 0, "too_close_to_tell": 1}, "mean_difference": -2.5, "mean_absolute_difference_as_percent_of_the_mean_size": null, "mean_absolute_difference_in_changes_between_members_as_percent_of_their_mean_size": null}}}]}